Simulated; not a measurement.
{"formula": "K3SbSe4", "space_group": "R3c", "property": "Seebeck coefficient against doping and temperature", "of": {"carriers": "holes"}, "method": {"name": "Boltzmann equation at a constant relaxation time, on r²SCAN's bands with spin–orbit coupling and without rVV10", "program": "The DFT code and BoltzTraP2 26.3.1", "known_error": "In our only tests with gaps over 1 eV in r²SCAN, on three oxides and TiCoSb, whose gaps reach 2.2 eV, it fell short of all 14 measured coefficients, typically by a third."}, "notes": ["BoltzTraP2 interpolated the bands from 34 k-points that symmetry leaves distinct, and misses further points near the edges by about 2 meV.", "Each mass is that of one parabolic band with as many holes and the same conductivity or Seebeck coefficient.", "The values without an axis are for grains of all orientations side by side.", "While one sign of carrier conducts, the coefficient depends on how the relaxation time changes with energy, and not on its length. The second set of values has scattering in proportion to the density of states, which in doped crystals missed measurements by more, nearly always falling short, and sometimes had the wrong sign.", "The highest power factor is sought among the dopings of 10¹⁷ to 10²¹ per cm³ that give the coefficient the carriers' own sign, and leave the Fermi level within 0.5 eV of the gap.", "Doping only moves the Fermi level in the static crystal's bands, which is crude at 10²¹ per cm³. Phonon drag and polarons are left out, and whether the crystal can be so doped or so heated isn't calculated.", "The remaining notes are on the crystal's structure and ground state.", "The gap in r²SCAN+rVV10 is typically 20 to 30% too narrow, by our tests."], "caution": "Some of these results are doubtful; see the notes after them.", "values": {"net_doping_per_cm3": [1e+18, 1e+19, 1e+20, 1e+21], "seebeck_coefficient_microvolt_per_K": {"300 K": [573, 377, 199, 72], "600 K": [685, 487, 294, 121], "900 K": [741, 543, 346, 159]}, "seebeck_coefficient_with_scattering_by_density_of_states_microvolt_per_K": {"300 K": [482, 287, 117, 20], "600 K": [597, 399, 209, 51], "900 K": [662, 465, 269, 88]}, "seebeck_coefficient_by_axis_microvolt_per_K": {"a": {"300 K": [575, 379, 202, 74], "600 K": [689, 491, 297, 124], "900 K": [744, 546, 350, 163]}, "c": {"300 K": [570, 374, 194, 69], "600 K": [679, 481, 288, 114], "900 K": [735, 537, 340, 153]}}, "conductivity_over_relaxation_time_1e18_per_ohm_m_s": {"300 K": [0.018, 0.18, 1.7, 14], "600 K": [0.014, 0.14, 1.4, 11], "900 K": [0.01, 0.1, 0.99, 8.2]}, "conductivity_over_relaxation_time_by_axis_1e18_per_ohm_m_s": {"a": {"300 K": [0.016, 0.16, 1.5, 13], "600 K": [0.013, 0.13, 1.3, 10], "900 K": [0.0095, 0.095, 0.93, 7.8]}, "c": {"300 K": [0.021, 0.21, 2.0, 16], "600 K": [0.016, 0.16, 1.6, 12], "900 K": [0.011, 0.11, 1.1, 8.9]}}, "undoped_seebeck_coefficient_microvolt_per_K": {"900 K": -268}, "undoped_seebeck_coefficient_with_scattering_by_density_of_states_microvolt_per_K": {"900 K": -782}, "undoped_seebeck_coefficient_by_axis_microvolt_per_K": {"a": {"900 K": -295}, "c": {"900 K": -217}}, "undoped_conductivity_over_relaxation_time_1e18_per_ohm_m_s": {"900 K": 0.00012}, "undoped_conductivity_over_relaxation_time_by_axis_1e18_per_ohm_m_s": {"a": {"900 K": 0.00011}, "c": {"900 K": 0.00012}}, "undoped_carriers_of_each_sign_per_cm3": {"900 K": 4100000000000000.0}, "fermi_level_below_the_valence_band_top_eV": {"300 K": [-0.1, -0.04, 0.03, 0.15], "600 K": [-0.28, -0.16, -0.03, 0.12], "900 K": [-0.49, -0.31, -0.13, 0.08]}, "conductivity_mass_in_electron_masses": {"300 K": [1.6, 1.6, 1.7, 2.0], "600 K": [2.0, 2.0, 2.1, 2.6], "900 K": [2.8, 2.8, 2.8, 3.4]}, "seebeck_mass_in_electron_masses": {"300 K": [1.9, 1.9, 2.0, 2.5], "600 K": [2.2, 2.2, 2.2, 2.3], "900 K": [2.3, 2.3, 2.3, 2.2]}, "highest_power_factor_over_relaxation_time_1e10_W_per_m_K2_s": {"300 K": 8.4, "600 K": 18, "900 K": 21}, "doping_at_that_power_factor_per_cm3": {"300 K": 4e+20, "600 K": 5e+20, "900 K": 7e+20}, "seebeck_coefficient_at_that_power_factor_microvolt_per_K": {"300 K": 113, "600 K": 166, "900 K": 183}, "gap_of_these_bands_eV": 1.73}, "structure": {"cell": {"a": 11.426, "c": 13.335}, "sites": [["K", "18b", 0.0058, 0.4723, 0], ["Sb", "6a", 0, 0, 0.0069], ["Se", "6a", 0, 0, 0.3202], ["Se", "18b", 0.0951, 0.5296, 0.735]], "relaxed_in": "r²SCAN+rVV10", "starting_structure": "a measured one from the Crystallography Open Database"}, "ground_state": {"method": "r²SCAN+rVV10", "program": "dft", "energy_above_hull_meV_per_atom": 0, "magnetic_order": "none"}, "notes_on_the_results": {"notes": ["The bands have a gap of 1.73 eV, against a gap of 1.78 eV without spin–orbit coupling.", "Within 0.3 eV of their top, the valence bands have maxima at Γ (one valley), at Γ (one valley, 0.04 eV lower), at Γ (one valley, 0.15 eV lower) and at Γ (one valley, 0.27 eV lower).", "The undoped values hang on the gap, and the coefficient above all on the assumption that electrons and holes have the same relaxation time. At 900 K they hold only for a perfect crystal, since a real one's defects can outnumber so few carriers. At 900 K the coefficient can be tens of μV/K off, since the sums count no state over 18 kT from the Fermi level. At 300 and 600 K the gap is too wide for the sums to give them."]}, "run_times": {"this_property": ["r²SCAN single point, 2 runs (16 atoms): 18 s (3×3×3 k-mesh) and 34 s (108 k-points) on 4 vCPUs (AMD EPYC).", "r²SCAN single point with band energies (16 atoms, 3×3×3 k-mesh, bands at 27 k-points): 14 s on 16 vCPUs (AMD EPYC).", "r²SCAN single point with band energies (16 atoms, 3×3×3 k-mesh, bands at 3 k-points): 20 s on 4 vCPUs (AMD EPYC).", "r²SCAN+SOC single point with band energies, 2 runs (16 atoms, 3×3×3 k-mesh): 41 s (bands at 16 k-points) and 86 s (bands at 38 k-points) on 16 vCPUs (Intel Xeon).", "BoltzTraP2, band interpolation and Boltzmann transport (16 atoms, 30 bands, 34 irreducible k-points): 4 s on 4 vCPUs (AMD EPYC).", "BoltzTraP2, band interpolation and search for valleys (16 atoms, 30 bands, 34 irreducible k-points): 2 s on 4 vCPUs (AMD EPYC).", "Together these used 43 vCPU-minutes."]}}